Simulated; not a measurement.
{"step": "CoCp2* → Co(Cp)* + (Cp)*", "covered_by": "CH3*, 8 in the cell, or 5.1 a nm²", "abbreviations": {"Cp": "cyclopentadienyl, C5H5"}, "face": "CoSi(100)", "about": "Part of a network of reactions for the thermal atomic layer deposition of CoSi on itself. The slab was cut from the crystal at rev-vdW-DF2's lattice (a = 4.419 Å), and is 7.5 Å thick, with its lowest 50% of atoms held and Co and Si outermost. In rev-vdW-DF2 it had the lowest surface energy, by only 1 to 3%, of 29 endings of 6 low-index faces that aren't polar, each in its smallest cell, at chemical potentials midway between those of the film's equilibria with its two neighbouring solids. In rev-vdW-DF2's tests of this slab with Cl, CO and an adatom, a finer k-mesh than the energies' moved an energy of adsorption by up to 0.008 eV (0.5%), a wider cell (where the site was the same) by 0.005 eV (0.3%), and more held layers by 0.01 eV (0.7%), where the percentages are of those energies' mean size. The clean slab has no moment in rev-vdW-DF2, but r²SCAN+rVV10 has a magnetic state that is 20 meV an atom lower, which isn't used.", "method": "Plane-wave PAW DFT in our DFT code. rev-vdW-DF2 made the structures and vibrations, from starts that learned potentials proposed, and r²SCAN+rVV10, optB88-vdW and RPBE are single points on those structures. optB88-vdW is close kin to rev-vdW-DF2, so their agreement shows little. RPBE has no dispersion, so it binds large fragments too weakly, to the slab and to each other. A star marks what is adsorbed. Energies are electronic, with no zero-point energy unless they say so. PET-MAD ran with D3 dispersion. The slab is Co64Si64, with its lowest 64 atoms held, in a cell of 1.56 nm² by 27.5 Å, with a dipole correction. Its k-mesh is 2×2 shifted for structures and 2×2 shifted for energies, which are extrapolated from a Gaussian smearing of 0.2 eV. Each energy had a search for lower electronic states. rev-vdW-DF2's also tested for a magnet, and the other methods have spin only where it found one. In a bond or a structure the slab's atoms are marked (s) and the layer's (l), and z is from the slab's highest atom under the layer alone. Atoms count as bonded within 1.22 times the sum of their covalent radii plus 0.1 Å, and hollows of different stacking aren't told apart. Wavenumbers are with the slab held still, so by the reduced mass the stretch of a bond to one of its atoms is too low, by up to about half where that atom is much the lighter. The layer is held still too, so the stretch of a heavy atom's bond to one of its light atoms can be several times too low. The layer's copies are spectators, and whatever the equation names is added to them. Every structure has that same count, which stay whole on the slab but are arranged anew, and its energy is taken against the layer alone, as its own search arranged it, which needn't be the lowest way. What is added can squeeze the spectators into the rest of a small cell, which can cost more than on a wide face at this coverage. Only a metal atom that is added, bare or in a complex, may bond to spectators, and not if one of its ligands is their like. Any other bond to one counts as another species, and so as another step. Whether such a layer would form, or last at a process's temperature, isn't tested here. Each reactant and product is at its lowest found, in a cell of its own with the whole layer. But CoCp2* was sought by landing the free molecule, so a lower form may lie behind a barrier. A path may pass through such a form, and the values still count from the given one.", "the_layer_alone_in_rev-vdW-DF2": {"copies_by_their_bonds": {"C to 1 Co and 1 Si; H to 1 Co": 8}}, "search": "The learned potential PET-MAD began 32 scans, tried tops in 112 further arrangements of the spectators, and refined the lowest. DFT tried 2 of its lowest paths, and a lower one may exist. Moves between sites, of the spectators too, are taken to be faster than the step.", "known_errors": ["Against 15 barriers of small molecules on Ru, Rh, Ir and NiAl, derived from measurements (three are those of functionals that match molecular beams, one of them RPBE), the mean absolute error was 0.41 eV (46% of the mean size) in rev-vdW-DF2, 0.50 (55%) in r²SCAN+rVV10, 0.35 (39%) in optB88-vdW and 0.16 (18%) in RPBE. On average rev-vdW-DF2 put the 7 from the gas 0.56 eV (77%) too low, the 5 splittings on the surface 0.29 eV (31%) too low and the 3 recombinations 0.28 eV (22%) too high. In rev-vdW-DF2, 29 differences between them of over 0.2 eV (0.87 on average) were 58% off, and 86% had the right sign. So rev-vdW-DF2 missed our pass mark (0.2 eV and 25%, with differences under 50% off and 85% right in sign). RPBE met it. Trends between faces are barely tested. No measured case had a halogen, a precursor or a large ligand, or was on Mo or a silicide.", "In all 26 whole reactions that were checked against tabulated enthalpies (of metal halides, carbonyls and RuO₄), all four methods put the way from the gaseous precursor to the film too far uphill, by a mean 1.6 to 1.9 eV a molecule (47% to 57% of the mean size). Their spread doesn't show this error, and how it's shared among the steps is unknown.", "That check is of clean faces. Among spectators only two values were checked, water's binding among O on Ru and CO's barrier to burning among O on Rh (with 0.44 of a layer, against the measured 0.5), and the mean absolute error was 0.18 eV (20% of the mean size) in rev-vdW-DF2, 0.33 (37%) in r²SCAN+rVV10, 0.18 (21%) in optB88-vdW and 0.27 (30%) in RPBE. These are too few for a pass.", "A lower arrangement may exist. A fragment that is no step's reactant has seldom had such a start.", "Of 161 random states and tops on covered faces, a search twice as long from another seed found one lower by over 0.1 eV for 29 (18%), by 1.12 eV at most, and only a higher one for 25. It found one for 1 of the 2 that had none.", "In 14 random cases with no spin in the narrower cells, VASP's r²SCAN+rVV10 gave the saddles' heights over their two ends within 0.008 eV of this program's on average (1.0% of their mean size), and 0.04 eV at worst."], "outcome": "The top is a saddle that was converged on DFT's forces, with a negative curvature along its mode. DFT relaxations from its two sides gave the structures before and after it. Those could stop at 0.05 eV/Å, so either may be a shelf and no true minimum. It's the highest point of a path of several stages, not all of which DFT followed.", "top_above_the_reactants_eV": {"covered": {"rev-vdW-DF2": 1.97, "r²SCAN+rVV10": 2.1, "optB88-vdW": 1.92, "RPBE": 2.32, "range": "0.40 eV, 19% of their mean size (0.18 eV without RPBE)"}}, "top_above_the_free_molecule_eV": {"covered": {"rev-vdW-DF2": 1.13, "optB88-vdW": 0.9, "RPBE": 3.05, "range": "2.15 eV, 127% of their mean size (0.23 eV without RPBE)", "signs": "agree"}}, "rates": {"about": "By transition-state theory, at kT/h over the highest in free energy of the top and the two sides, with no tunnelling, diffusion or count of equivalent paths. Where two fragments meet, a constant is per site, and is to be multiplied by both coverages. The adsorbate's atoms vibrate harmonically on a rigid slab, with imaginary modes and those under 50 cm⁻¹ raised to that, which understates the entropy of what is loosely bound. They leave out the layer's own vibrations and the entropy of its arrangements. The products apart have no energy here, so no rise to them is counted.", "°C": [200, 300, 400], "forward": {"rev-vdW-DF2_zero_point_change_to_the_top_eV": -0.06, "rev-vdW-DF2_prefactor_over_the_top_at_300_°C_per_s": "1.3e+13", "log10_rate_constant_per_s": {"rev-vdW-DF2": [-7.3, -3.7, -1.1], "r²SCAN+rVV10": [-8.7, -4.8, -2.1], "optB88-vdW": [-6.8, -3.2, -0.7], "RPBE": [-11.0, -6.7, -3.7], "range": [4.2, 3.5, 3.0], "range_without_RPBE": [1.9, 1.6, 1.4]}}, "from_the_gas": {"about": "Of an ideal gas that is trapped at every collision, and then either leaves or takes this step, on 15 sites a nm². It assumes a free way to where the path begins, which may be a ready hole in the layer, so the real chance may be orders of magnitude lower.", "collisions_per_site_and_s_at_10_Pa": [5900.0, 5300.0, 4900.0], "log10_chance_per_collision_if_the_way_in_is_free": {"rev-vdW-DF2": [-17.9, -15.6, -14.0], "optB88-vdW": [-15.4, -13.6, -12.2], "RPBE": [-38.3, -32.4, -28.3], "range": [22.9, 18.8, 16.1], "range_without_RPBE": [2.5, 2.0, 1.8]}}}, "in_rev-vdW-DF2": {"apart": {"CoCp2*": "C to 1 Co; H to 1 Co"}, "along_the_path": {"before": {"eV_against_the_top_on_the_structures_mesh": -0.43, "parting_Co1–C4_Å": 2.08, "bonded": "Co to 1 Si; C to 1 Co; H to 1 Co; Co to a spectator's C; Co to a spectator's H"}, "top": {"eV_against_the_top_on_the_structures_mesh": 0.0, "parting_Co1–C4_Å": 2.87, "bonded": "Co to 1 Co and 1 Si; C to 1 Co; Co to a spectator's C; Co to a spectator's H"}, "after": {"eV_against_the_top_on_the_structures_mesh": -0.55, "parting_Co1–C4_Å": 4.54, "bonded": "Co to 2 Co and 1 Si; C to 1 Co; H to 1 Co; Co to a spectator's C; Co to a spectator's H"}}, "at_the_top": {"bonds_to_the_slab_Å": {"Co1–Si(s)": [2.27], "Co1–Co(s)": [2.66], "C12–Co(s)": [2.37]}, "own_bonds_Å": {"C2–C4": 1.43, "C4–C6": 1.44, "C6–C8": 1.38, "C2–C10": 1.39, "C8–C10": 1.45, "Co1–C12": 2.2, "Co1–C14": 2.16, "C12–C14": 1.43, "Co1–C16": 2.17, "C14–C16": 1.42, "Co1–C18": 2.24, "C16–C18": 1.43, "Co1–C20": 2.21, "C12–C20": 1.44, "C18–C20": 1.41}, "bader_charge_e": -0.09, "bader_charges_e": {"Co1": 0.48, "C2": -0.07, "C4": -0.11, "C6": -0.07, "C8": -0.07, "C10": -0.07, "C12": -0.2, "C14": -0.08, "C16": -0.1, "C18": -0.1, "C20": -0.11}, "work_function_eV": {"the_layer_alone": 3.96, "with_it": 4.3}, "moment_of_the_cell_μB": 1.61, "wavenumbers_cm-1": "103i 46 71 79 86 117 124 143 151 178 187 232 245 247 262 542 549 564 599 663 711 729 769 779 796 803 810 814 835 847 879 899 906 960 961 987 1001 1026 1041 1044 1050 1112 1114 1222 1240 1257 1309 1328 1348 1389 1397 1415 1475 2860 3092 3105 3118 3124 3126 3134 3136 3175 3219", "to_the_nearest_spectators_Å": ["Co1–C(l) 2.32", "Co1–H(l) 1.83", "H15–H(l) 2.04", "H21–H(l) 2.13", "C6–H(l) 2.22"]}}, "notes": ["The clean face's top is no saddle.", "In RPBE the reactant lies above the free molecule at this structure, so barriers and rates from that state mean little there."], "doubts": ["Some of these results are doubtful; see the notes after them."], "notes_on_the_results": {"doubts": ["CoCp2* on the clean face has a moment, but r²SCAN+rVV10 would make the whole slab a magnet. So that method ran without spin, and its energy includes rev-vdW-DF2's change with spin, of -0.00 eV.", "The top has a moment, but r²SCAN+rVV10 would make the whole slab a magnet. So that method ran without spin, and its energy includes rev-vdW-DF2's change with spin, of -0.17 eV.", "The clean face's top has a moment, but r²SCAN+rVV10 would make the whole slab a magnet. So that method ran without spin, and its energy includes rev-vdW-DF2's change with spin, of -0.12 eV."]}, "run_times": ["a search for a fragment's layers with the learned potential PET-MAD (224 atoms): 8,632 s on 16 vCPUs (AMD EPYC).", "anneals by molecular dynamics, and relaxations with a learned potential, and not DFT (160 atoms): 104 s on one shared H100.", "relaxations with a learned potential, and not DFT (160 atoms): 1 s on one shared H100.", "rev-vdW-DF2 relaxation of a slab in our DFT code, 4 runs (160 atoms): 235 to 593 s each on 16 vCPUs (Intel Xeon).", "rev-vdW-DF2 single point on a slab in our DFT code, with a search for lower electronic states, 5 runs (160 to 181 atoms): 122 to 5,183 s each on 16 vCPUs (Intel Xeon).", "a search for a fragment's poses with the learned potential PET-MAD (149 atoms): 1,443 s on 16 vCPUs (AMD EPYC).", "a search for a step's saddles with the learned potential PET-MAD, 2 runs (149 to 181 atoms): 4,596 to 8,186 s each on 16 vCPUs (AMD EPYC, Intel Xeon).", "a search for a fragment's poses among spectators with the learned potential PET-MAD (181 atoms): 849 s on 16 vCPUs (AMD EPYC).", "rev-vdW-DF2 search for a saddle and its ends in our DFT code, with the learned potential PET-MAD choosing the steps (181 atoms): 11,671 s on 16 vCPUs (Intel Xeon).", "r²SCAN+rVV10 single point on a slab in our DFT code, with a search for lower electronic states, 2 runs (160 to 181 atoms): 416 to 835 s each on 16 vCPUs (Intel Xeon).", "optB88-vdW single point on a slab in our DFT code, with a search for lower electronic states, 2 runs (160 to 181 atoms): 58 to 2,422 s each on 16 vCPUs (AMD EPYC, Intel Xeon).", "RPBE single point on a slab in our DFT code, with a search for lower electronic states, 2 runs (160 to 181 atoms): 51 to 703 s each on 16 vCPUs (AMD EPYC).", "rev-vdW-DF2 force constants of an adsorbate by finite differences in our DFT code, 4 runs (181 atoms): 2,470 to 5,178 s each on 16 vCPUs (AMD EPYC, Intel Xeon)."]}